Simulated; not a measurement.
{"formula": "La4Co3RuSi4", "space_group": "P-4m2", "property": "electric field gradients and quadrupole couplings", "method": {"name": "r²SCAN", "program": "dft", "known_error": "In our tests on 74 crystals, none a known magnet or with a U, 83 quadrupole couplings lay typically 10% from the measured ones, but small ones can be far off, and in four salts with nearly degenerate d orbitals Fe's Mössbauer splittings were mostly 1.6 to 3 times too large."}, "notes": ["The gradients are for atoms at rest. Vzz is the tensor's principal value of largest size. A coupling is the size of eQVzz/h, for the isotope's tabulated quadrupole moment Q (Stone, IAEA, INDC(NDS)-0833, 2021). A site's number counts its element's sites in the structure's order.", "The gradients are those of the magnetic state, whose order, uneven filling of the orbitals or slight distortion can give a site a gradient or an asymmetry that the structure's symmetry forbids. Where it makes a site's atoms differ, the largest is given. An NQR line leaves out the hyperfine field of that order, which would split it.", "The remaining notes are on the crystal's structure and ground state.", "r²SCAN puts the magnetic metals Cr, Fe and Co too low in energy beside many of their compounds, so one that has been made can seem unstable, most of all where that element is among its competing phases.", "r²SCAN can give a metal moments that are too large, or that the real one lacks, and can choose the wrong order."], "caution": "The crystal's structure or ground state is in some doubt; see the notes after the results.", "structure": {"cell": {"a": 4.077, "c": 14.815}, "sites": [["La", "2g", 0, 0.5, 0.1511], ["La", "2g", 0, 0.5, 0.6561], ["Co", "1a", 0, 0, 0], ["Co", "1b", 0.5, 0.5, 0], ["Co", "1c", 0.5, 0.5, 0.5], ["Ru", "1d", 0, 0, 0.5], ["Si", "2g", 0, 0.5, 0.4189], ["Si", "2g", 0, 0.5, 0.9224]], "relaxed_in": "r²SCAN", "starting_structure": "a calculated one, made by putting other elements into a structure from the Materials Project or the Crystallography Open Database and relaxing it with the learned potential PET-OMat"}, "values": {"sites": {"La1": {"Vzz_1e21_V_per_m2": 2.51, "asymmetry": 0.43, "isotope": "139La", "quadrupole_coupling_size_MHz": 12.5, "highest_NQR_line_MHz": 2.63}, "La2": {"Vzz_1e21_V_per_m2": -0.88, "asymmetry": 0.07, "isotope": "139La", "quadrupole_coupling_size_MHz": 4.4, "highest_NQR_line_MHz": 0.942}, "Co1": {"Vzz_1e21_V_per_m2": -5.5, "asymmetry": 0.78, "Vzz_axis": "along c", "isotope": "59Co", "quadrupole_coupling_size_MHz": 55.9, "highest_NQR_line_MHz": 11.2}, "Co2": {"Vzz_1e21_V_per_m2": -5.65, "asymmetry": 0.76, "Vzz_axis": "along c", "isotope": "59Co", "quadrupole_coupling_size_MHz": 57.4, "highest_NQR_line_MHz": 11.5}, "Co3": {"Vzz_1e21_V_per_m2": -4.82, "asymmetry": 0.21, "Vzz_axis": "along c", "isotope": "59Co", "quadrupole_coupling_size_MHz": 48.9, "highest_NQR_line_MHz": 10.4}, "Ru": {"Vzz_1e21_V_per_m2": 1.28, "asymmetry": 0.75, "isotope": "101Ru", "quadrupole_coupling_size_MHz": 14.2, "highest_NQR_line_MHz": 3.93}, "Si1": {"Vzz_1e21_V_per_m2": -0.98, "asymmetry": 0.07}, "Si2": {"Vzz_1e21_V_per_m2": 0.99, "asymmetry": 0.37}}}, "ground_state": {"method": "r²SCAN", "program": "dft", "energy_above_hull_meV_per_atom": 6, "magnetic_order": "antiferromagnetic", "kind_of_order_is_decided_in_this_method": false}, "notes_on_the_results": {"notes": ["By Löwdin's projections, Co1's d orbitals hold 7.90 electrons, and dxy + dx²−y² − (dxz + dyz)/2 − dz² is −0.18, with z along the axis of Vzz; Co2's d orbitals hold 7.90 electrons, and dxy + dx²−y² − (dxz + dyz)/2 − dz² is −0.17, with z along the axis of Vzz; Co3's d orbitals hold 7.95 electrons, and dxy + dx²−y² − (dxz + dyz)/2 − dz² is −0.19, with z along the axis of Vzz. These counts move charge from anions to cations, so they compare only between sites with like neighbours, and to about 0.03 electron. A positive imbalance makes Vzz more positive, but uneven p orbitals, which aren't counted, often outweigh it.", "At La1, La2, Ru, Si1 and Si2, a coarser mesh of k-points may change the gradient by up to a quarter, or by 0.04 × 10²¹ V/m² where it is small.", "The remaining notes are on the crystal's structure and ground state.", "The magnetic order is undecided, since the lowest states are too close to rank with confidence.", "In its magnetic order, a distortion strains the crystal by up to 0.4%, which is averaged out in the structure that is given."]}, "run_times": {"this_property": ["r²SCAN single point with electric field gradients, 2 runs (24 atoms, spin-polarised): 2.8 min (196 k-points) and 8.1 min (384 k-points) on 16 vCPUs (AMD EPYC).", "r²SCAN single point (24 atoms, 196 k-points, spin-polarised): 5.6 min on 16 vCPUs (AMD EPYC).", "Together these used 4.4 vCPU-hours."]}}